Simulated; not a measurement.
{"material": "amorphous Al₅₈Ge₃₅B₇ oxide", "family": "silicate glasses and oxynitrides", "design": {"base": "Al", "second": "Ge", "second_percent": 35, "third": "B", "third_percent": 7, "fourth": null, "fourth_percent": 0, "nitrogen": 0}, "nominal_atomic_percent": {"Al": 21.68, "B": 2.62, "Ge": 13.08, "O": 62.62}, "method": "One cell of this glass, which learned potentials quenched from the melt and DFT then relaxed. One cell's values scatter about the glass's. Springs kept the hot anions from pairing. So fast a quench leaves more disorder than a real glass has, and the composition may really crystallise or unmix. VASP then calculated the cells in r²SCAN+rVV10 at one k-point, without spin. A cell counts as relaxed if no force is over 0.15 eV/Å. A learned potential proposes how the ions follow a strain or a field, and directions in which it slides are pinned. That can leave one cell's modulus a fifth too high. The moduli are Voigt's averages, an upper bound. Neighbours are counted within 1.32 times the cation's usual distance to its three nearest anions, and their means are over the cations. The mean bond length averages each kind of bond's median. The formation energy is from the elements' crystals and molecules, whose runs had their own cutoff and k-meshes, with no correction. The electrons' responses are plain r²SCAN's. The spectrum is of independent electrons on a finer mesh, with the empty bands raised by HSE06's shift. Tauc's line is fitted where α is 30,000 to 200,000 per cm, and no gap is given where it ends well below the cells' lowest transitions. The index is at 633 nm, from ε∞ in a finite field, with that spectrum's dispersion.", "check_against_measurements": {"summary": "Against measurements on dense films and bulk glasses of oxides and oxynitrides, this method's mean error, and its root-mean-square error in a change, were: density 1% low and 5% (45 cases); Young's modulus 18% low and 21% (29 cases); index 1% high and 3% (34 cases); dielectric constant κ 3% low and 37% (76 cases); Tauc gap 13% low and 23% (31 cases, and 1 with no value). Over amorphous materials of all sorts, they were 1% high and 2% for 50 bond lengths, and 1% high and 13% for 53 coordination numbers. No formation energy or thermal conductivity was compared.", "properties": {"density": {"bar": "met", "least_change_taken_as_resolved": "12%"}, "Young's modulus": {"bar": "missed, with an error in a change of 21% (23% among films), against a bar of 11% and 64% for predicting no change", "least_change_taken_as_resolved": "26%"}, "refractive index": {"bar": "missed, with an error in a change of 4.1% among films, against a bar of 3.5% and 19% for predicting no change", "least_change_taken_as_resolved": "7%"}, "dielectric constant κ": {"bar": "missed, with an error in a change of 37% (45% among films), against a bar of 15% and 90% for predicting no change", "least_change_taken_as_resolved": "45%"}, "Tauc gap": {"bar": "missed, with an error in a change of 23%, against a bar of 9% and 39% for predicting no change", "least_change_taken_as_resolved": "26%"}, "mean bond length": {"bar": "missed, with an error in a change of 2.7% among films, against a bar of 2% and 22% for predicting no change", "least_change_taken_as_resolved": "4%"}, "mean coordination number": {"bar": "missed, with an error in a change of 13% (15% among films), against a bar of 10% and 69% for predicting no change", "least_change_taken_as_resolved": "17%"}}}, "atoms_in_the_cell": {"Al": 21, "B": 3, "Ge": 13, "O": 62}, "density_g_per_cm3": 3.754, "youngs_modulus_gpa": 120.629, "mean_coordination": 4.541, "mean_bond_length_angstrom": 1.791, "formation_energy_ev_per_atom": -2.566, "static_dielectric_constant": 8.087, "refractive_index": 1.722, "tauc_gap_ev": 4.67, "bulk_modulus_gpa": 83.527, "shear_modulus_gpa": 47.895, "electronic_dielectric_constant": 2.913, "hse06_gap_between_levels_at_gamma_ev": 4.655, "failures": [], "structure_from_the_learned_potential": {"cubic_cell_side_angstrom": 10.545, "positions_angstrom": {"Al": [[4.453, 0.882, 4.856], [9.274, 5.442, 8.666], [1.471, 0.555, 2.439], [0.568, 7.969, 6.229], [3.142, 8.48, 4.535], [5.117, 4.367, 1.407], [3.94, 1.354, 10.53], [7.062, 7.302, 2.325], [2.175, 4.599, 0.575], [6.609, 9.801, 0.303], [9.172, 0.412, 0.614], [6.888, 4.571, 6.868], [2.038, 5.337, 8.142], [2.909, 6.779, 1.818], [0.672, 1.956, 9.813], [0.106, 8.758, 3.811], [10.293, 7.187, 0.89], [0.12, 10.312, 7.703], [4.598, 3.719, 9.376], [6.334, 7.43, 8.135], [4.295, 9.134, 1.583]], "B": [[0.564, 7.686, 9.113], [0.309, 3.313, 7.503], [1.609, 0.183, 5.172]], "Ge": [[3.375, 7.954, 9.312], [9.578, 3.474, 0.898], [0.125, 4.855, 5.331], [7.181, 0.622, 3.324], [7.864, 8.501, 5.199], [7.682, 10.001, 8.32], [4.353, 6.186, 6.14], [1.557, 10.011, 10.542], [5.595, 1.74, 7.739], [2.176, 2.772, 4.308], [8.717, 3.439, 3.413], [7.344, 5.62, 0.196], [5.236, 3.914, 4.348]], "O": [[9.632, 8.262, 5.233], [5.638, 3.443, 2.776], [2.178, 1.26, 10.539], [3.976, 7.844, 5.887], [10.175, 6.696, 9.542], [3.668, 7.973, 2.931], [8.509, 4.87, 7.254], [2.569, 9.906, 1.603], [3.678, 7.741, 0.497], [5.751, 3.536, 7.854], [10.262, 8.146, 2.324], [7.465, 6.457, 9.143], [0.334, 0.168, 9.389], [6.182, 5.929, 1.634], [5.936, 4.509, 10.304], [3.503, 5.131, 1.674], [10.148, 2.829, 2.531], [6.607, 3.784, 5.356], [8.312, 9.866, 10.091], [3.954, 2.66, 4.804], [6.342, 9.02, 9.104], [4.598, 7.161, 8.461], [10.492, 3.363, 6.209], [0.788, 3.547, 0.269], [0.746, 8.397, 10.389], [7.924, 2.035, 4.038], [5.458, 0.419, 3.504], [6.873, 1.023, 8.656], [5.366, 0.843, 6.315], [8.106, 4.012, 1.841], [8.016, 9.992, 4.297], [8.991, 10.498, 7.316], [1.315, 6.143, 1.19], [0.441, 4.498, 8.271], [2.302, 2.037, 2.752], [6.132, 8.656, 1.599], [8.435, 6.823, 1.161], [1.557, 4.392, 4.339], [3.198, 5.131, 6.887], [1.914, 7.013, 8.779], [4.939, 10.533, 0.522], [2.843, 9.603, 9.269], [9.245, 4.874, 4.298], [7.166, 7.396, 4.068], [0.614, 2.147, 8.075], [0.207, 0.136, 1.306], [3.083, 10.273, 4.766], [4.229, 2.991, 0.518], [7.65, 0.416, 1.617], [0.544, 6.186, 6.372], [1.482, 7.945, 4.64], [8.808, 4.584, 10.178], [7.249, 8.537, 6.877], [4.474, 5.468, 4.517], [0.207, 8.439, 7.941], [4.225, 1.92, 8.84], [2.986, 4.609, 9.489], [9.446, 2.003, 10.452], [0.806, 10.415, 3.938], [1.663, 1.564, 5.457], [1.118, 9.946, 6.277], [6.011, 6.116, 6.809]]}}, "structure_relaxed_by_dft": {"cubic_cell_side_angstrom": 10.389, "positions_angstrom": {"Al": [[4.531, 0.69, 4.864], [9.107, 5.392, 8.506], [1.433, 0.659, 2.531], [0.616, 7.864, 6.268], [3.104, 8.228, 4.57], [4.911, 4.368, 1.243], [3.901, 1.506, 10.211], [6.945, 7.21, 2.195], [2.087, 4.453, 0.786], [6.479, 9.752, 0.196], [9.136, 0.257, 0.449], [7.142, 4.682, 6.31], [1.786, 5.335, 7.995], [2.829, 6.757, 1.851], [0.583, 1.941, 9.679], [0.064, 8.664, 3.818], [10.134, 7.063, 0.972], [0.058, 10.279, 7.641], [4.129, 4.036, 9.042], [6.251, 7.299, 7.99], [4.288, 9.157, 1.683]], "B": [[0.558, 7.607, 9.006], [0.154, 3.001, 7.309], [1.7, 0.13, 5.247]], "Ge": [[3.392, 7.865, 9.184], [9.302, 3.323, 0.945], [10.369, 4.785, 5.482], [7.093, 0.509, 3.168], [7.772, 8.351, 5.081], [7.527, 9.823, 8.13], [4.312, 5.856, 6.195], [1.593, 9.895, 0.064], [5.752, 1.813, 7.554], [2.28, 2.762, 4.469], [8.35, 3.5, 3.464], [7.205, 5.46, 0.118], [5.297, 3.75, 4.093]], "O": [[9.503, 8.025, 5.242], [5.409, 3.258, 2.481], [2.16, 1.284, 10.201], [3.739, 7.46, 5.971], [10.185, 6.453, 9.414], [3.672, 7.889, 2.963], [8.724, 5.23, 6.773], [2.583, 9.907, 1.682], [3.583, 7.73, 0.549], [6.319, 3.356, 7.046], [9.946, 8.151, 2.316], [7.456, 6.318, 8.889], [0.185, 0.095, 9.399], [6.014, 5.854, 1.492], [5.666, 4.487, 9.925], [3.416, 5.127, 1.822], [9.682, 2.608, 2.599], [6.937, 4.312, 4.578], [8.181, 9.542, 9.86], [4.144, 2.485, 4.777], [6.121, 8.883, 8.91], [4.591, 6.882, 8.459], [10.048, 3.114, 6.06], [0.674, 3.435, 0.418], [0.771, 8.253, 10.315], [7.377, 2.041, 3.958], [5.37, 0.11, 3.416], [6.756, 0.98, 8.71], [5.463, 0.642, 6.312], [7.89, 4.068, 1.795], [8.075, 9.819, 4.148], [8.792, 0.053, 7.129], [1.216, 6.052, 1.401], [0.358, 4.148, 8.108], [2.198, 2.184, 2.839], [6.049, 8.584, 1.501], [8.304, 6.684, 1.072], [1.652, 4.328, 4.792], [3.438, 4.747, 7.287], [1.92, 7.098, 8.483], [4.867, 0.173, 0.492], [2.853, 9.525, 9.124], [9.353, 4.904, 4.074], [7.003, 7.292, 3.949], [0.488, 1.826, 7.878], [0.25, 0.224, 1.358], [3.115, 10.002, 4.847], [3.771, 3.171, 0.402], [7.578, 0.391, 1.475], [0.813, 6.046, 6.509], [1.424, 7.789, 4.6], [8.578, 4.386, 9.903], [7.114, 8.419, 6.741], [4.349, 5.134, 4.585], [0.001, 8.347, 7.914], [4.336, 2.253, 8.565], [2.584, 4.837, 9.512], [9.206, 1.927, 10.242], [0.842, 10.298, 4.021], [1.851, 1.503, 5.593], [1.157, 9.735, 6.331], [6.028, 6.013, 6.635]]}}, "run_times": ["melt and quench on the learned potential PET-MAD-S 1.6 (with VASP's single points, to correct its pressure), 6 runs (99 atoms): 6,794 to 10,158 s each on 4 vCPUs (AMD EPYC).", "r²SCAN+rVV10 relaxation in VASP, 6 runs (99 atoms): 348 to 4,603 s each on 16 vCPUs (AMD EPYC, Intel Xeon).", "r²SCAN response to a field in VASP, 4 runs (99 atoms): 641 to 2,269 s each on 16 vCPUs (AMD EPYC, Intel Xeon).", "r²SCAN+rVV10 force constants in VASP, 4 runs (99 atoms): 620 to 1,228 s each on 16 vCPUs (AMD EPYC, Intel Xeon).", "r²SCAN+rVV10 elastic constants in VASP, 5 runs (99 atoms): 1,313 to 2,722 s each on 16 vCPUs (AMD EPYC, Intel Xeon).", "HSE06 levels in VASP, 4 runs (99 atoms): 119 to 691 s each on 16 vCPUs (AMD EPYC, Intel Xeon).", "r²SCAN optical spectrum in VASP, 4 runs (99 atoms): 605 to 899 s each on 16 vCPUs (AMD EPYC, Intel Xeon).", "r²SCAN+rVV10 elastic constants in VASP, with no result: 1,123 s on 16 vCPUs (AMD EPYC)."]}